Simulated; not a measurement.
{"series": "exchange with a surface group, as the face changes (reaction: H₂(g) + C₂H₅* → H* + C₂H₆(g); crystal: InN; cover of the other sites: none; other atom's group: H; at a surface In atom)", "what_changes": "the face", "about": "These values are gathered from the members' own records, and the series may have further members that aren't given here. A pair of members is compared in the methods that have both. The methods disagree on it if two put it in opposite orders, each by more than any stated margin, and it's otherwise too close to tell if one is within that margin. Signs are counted likewise. A percentage is null where the mean size is within the margin. Agreement between methods doesn't show that they're right.", "quantities": [{"quantity": "the barrier from the lowest earlier minimum on the surface to the saddle, in eV", "methods_and_checks": ["Plane-wave PAW DFT on slabs in the DFT code, with no zero-point terms. A learned potential proposed the structures, r²SCAN+rVV10 converged them, and any other method is a single point on those. This sort of step hasn't been checked against measurements. Where 17 of our saddles' energies from the gas were set against experiments, mostly for small molecules on silicon and metals, r²SCAN+rVV10 was off by 0.38 eV on average (70% of their mean size), and too low in 16. On the same structures the error was 0.30 eV (55%) in rev-vdW-DF2, 0.28 eV (51%) in RPBE. RPBE has no dispersion term, so can put a state that dispersion binds, as it does a large adsorbed molecule, far too high. The methods' agreement is therefore also counted without it."], "members": [{"member": "(10-10)", "r²SCAN+rVV10": 1.09, "HSE06-D3(BJ)": 1.16, "rev-vdW-DF2": 1.1, "RPBE": 1.09}, {"member": "(11-20)", "r²SCAN+rVV10": 1.09, "HSE06-D3(BJ)": 1.2, "rev-vdW-DF2": 1.11, "RPBE": 1.25}], "agreement": {"margin": 0.03, "all methods but RPBE": {"on_each_member's_sign": {"agree": 2, "disagree": 0}, "on_each_pair's_order": {"agree": 0, "disagree": 0, "too_close_to_tell": 1}}, "all methods": {"on_each_member's_sign": {"agree": 2, "disagree": 0}, "on_each_pair's_order": {"agree": 0, "disagree": 0, "too_close_to_tell": 1}}, "HSE06-D3(BJ) against r²SCAN+rVV10": {"on_each_member's_sign": {"agree": 2, "disagree": 0}, "on_each_pair's_order": {"agree": 0, "disagree": 0, "too_close_to_tell": 1}, "mean_difference": 0.09, "mean_absolute_difference_as_percent_of_the_mean_size": 8.3, "mean_absolute_difference_in_changes_between_members_as_percent_of_their_mean_size": null}, "rev-vdW-DF2 against r²SCAN+rVV10": {"on_each_member's_sign": {"agree": 2, "disagree": 0}, "on_each_pair's_order": {"agree": 0, "disagree": 0, "too_close_to_tell": 1}, "mean_difference": 0.015, "mean_absolute_difference_as_percent_of_the_mean_size": 1.4, "mean_absolute_difference_in_changes_between_members_as_percent_of_their_mean_size": null}, "RPBE against r²SCAN+rVV10": {"on_each_member's_sign": {"agree": 2, "disagree": 0}, "on_each_pair's_order": {"agree": 0, "disagree": 0, "too_close_to_tell": 1}, "mean_difference": 0.08, "mean_absolute_difference_as_percent_of_the_mean_size": 7.3, "mean_absolute_difference_in_changes_between_members_as_percent_of_their_mean_size": null}}}, {"quantity": "the largest rise on the whole way from the reactants to the products, any desorption included, in eV", "methods_and_checks": ["Plane-wave PAW DFT on slabs in the DFT code, with no zero-point terms. A learned potential proposed the structures, r²SCAN+rVV10 converged them, and any other method is a single point on those. This sort of step hasn't been checked against measurements. Where 17 of our saddles' energies from the gas were set against experiments, mostly for small molecules on silicon and metals, r²SCAN+rVV10 was off by 0.38 eV on average (70% of their mean size), and too low in 16. On the same structures the error was 0.30 eV (55%) in rev-vdW-DF2, 0.28 eV (51%) in RPBE. RPBE has no dispersion term, so can put a state that dispersion binds, as it does a large adsorbed molecule, far too high. The methods' agreement is therefore also counted without it."], "members": [{"member": "(10-10)", "r²SCAN+rVV10": 1.09, "HSE06-D3(BJ)": 1.16, "rev-vdW-DF2": 1.1, "RPBE": 1.13}, {"member": "(11-20)", "r²SCAN+rVV10": 1.09, "HSE06-D3(BJ)": 1.2, "rev-vdW-DF2": 1.11, "RPBE": 1.32}], "agreement": {"margin": 0.03, "all methods but RPBE": {"on_each_member's_sign": {"agree": 2, "disagree": 0}, "on_each_pair's_order": {"agree": 0, "disagree": 0, "too_close_to_tell": 1}}, "all methods": {"on_each_member's_sign": {"agree": 2, "disagree": 0}, "on_each_pair's_order": {"agree": 0, "disagree": 0, "too_close_to_tell": 1}}, "HSE06-D3(BJ) against r²SCAN+rVV10": {"on_each_member's_sign": {"agree": 2, "disagree": 0}, "on_each_pair's_order": {"agree": 0, "disagree": 0, "too_close_to_tell": 1}, "mean_difference": 0.09, "mean_absolute_difference_as_percent_of_the_mean_size": 8.3, "mean_absolute_difference_in_changes_between_members_as_percent_of_their_mean_size": null}, "rev-vdW-DF2 against r²SCAN+rVV10": {"on_each_member's_sign": {"agree": 2, "disagree": 0}, "on_each_pair's_order": {"agree": 0, "disagree": 0, "too_close_to_tell": 1}, "mean_difference": 0.015, "mean_absolute_difference_as_percent_of_the_mean_size": 1.4, "mean_absolute_difference_in_changes_between_members_as_percent_of_their_mean_size": null}, "RPBE against r²SCAN+rVV10": {"on_each_member's_sign": {"agree": 2, "disagree": 0}, "on_each_pair's_order": {"agree": 0, "disagree": 0, "too_close_to_tell": 1}, "mean_difference": 0.135, "mean_absolute_difference_as_percent_of_the_mean_size": 12.4, "mean_absolute_difference_in_changes_between_members_as_percent_of_their_mean_size": null}}}, {"quantity": "the saddle's energy from the gas, in eV", "methods_and_checks": ["Plane-wave PAW DFT on slabs in the DFT code, with no zero-point terms. A learned potential proposed the structures, r²SCAN+rVV10 converged them, and any other method is a single point on those. This sort of step hasn't been checked against measurements. Where 17 of our saddles' energies from the gas were set against experiments, mostly for small molecules on silicon and metals, r²SCAN+rVV10 was off by 0.38 eV on average (70% of their mean size), and too low in 16. On the same structures the error was 0.30 eV (55%) in rev-vdW-DF2, 0.28 eV (51%) in RPBE. RPBE has no dispersion term, so can put a state that dispersion binds, as it does a large adsorbed molecule, far too high. The methods' agreement is therefore also counted without it."], "members": [{"member": "(10-10)", "r²SCAN+rVV10": 0.93, "HSE06-D3(BJ)": 0.98, "rev-vdW-DF2": 1.0, "RPBE": 1.13}, {"member": "(11-20)", "r²SCAN+rVV10": 0.98, "HSE06-D3(BJ)": 1.07, "rev-vdW-DF2": 1.05, "RPBE": 1.32}], "agreement": {"margin": 0.03, "all methods but RPBE": {"on_each_member's_sign": {"agree": 2, "disagree": 0}, "on_each_pair's_order": {"agree": 1, "disagree": 0}}, "all methods": {"on_each_member's_sign": {"agree": 2, "disagree": 0}, "on_each_pair's_order": {"agree": 1, "disagree": 0}}, "HSE06-D3(BJ) against r²SCAN+rVV10": {"on_each_member's_sign": {"agree": 2, "disagree": 0}, "on_each_pair's_order": {"agree": 1, "disagree": 0}, "mean_difference": 0.07, "mean_absolute_difference_as_percent_of_the_mean_size": 7.3, "mean_absolute_difference_in_changes_between_members_as_percent_of_their_mean_size": 80.0}, "rev-vdW-DF2 against r²SCAN+rVV10": {"on_each_member's_sign": {"agree": 2, "disagree": 0}, "on_each_pair's_order": {"agree": 1, "disagree": 0}, "mean_difference": 0.07, "mean_absolute_difference_as_percent_of_the_mean_size": 7.3, "mean_absolute_difference_in_changes_between_members_as_percent_of_their_mean_size": 0.0}, "RPBE against r²SCAN+rVV10": {"on_each_member's_sign": {"agree": 2, "disagree": 0}, "on_each_pair's_order": {"agree": 1, "disagree": 0}, "mean_difference": 0.27, "mean_absolute_difference_as_percent_of_the_mean_size": 28.3, "mean_absolute_difference_in_changes_between_members_as_percent_of_their_mean_size": 280.0}}}, {"quantity": "the adsorption energy, in eV", "methods_and_checks": ["Plane-wave PAW DFT on slabs in the DFT code, with no zero-point terms. A learned potential proposed the structures, r²SCAN+rVV10 converged them, and any other method is a single point on those. This sort of step hasn't been checked against measurements. Where 17 of our saddles' energies from the gas were set against experiments, mostly for small molecules on silicon and metals, r²SCAN+rVV10 was off by 0.38 eV on average (70% of their mean size), and too low in 16. On the same structures the error was 0.30 eV (55%) in rev-vdW-DF2, 0.28 eV (51%) in RPBE. RPBE has no dispersion term, so can put a state that dispersion binds, as it does a large adsorbed molecule, far too high. The methods' agreement is therefore also counted without it."], "members": [{"member": "(10-10)", "r²SCAN+rVV10": -0.15, "HSE06-D3(BJ)": -0.18, "rev-vdW-DF2": -0.1, "RPBE": 0.04}, {"member": "(11-20)", "r²SCAN+rVV10": -0.12, "HSE06-D3(BJ)": -0.14, "rev-vdW-DF2": -0.06, "RPBE": 0.07}], "agreement": {"margin": 0.03, "all methods but RPBE": {"on_each_member's_sign": {"agree": 2, "disagree": 0}, "on_each_pair's_order": {"agree": 0, "disagree": 0, "too_close_to_tell": 1}}, "all methods": {"on_each_member's_sign": {"agree": 0, "disagree": 2}, "on_each_pair's_order": {"agree": 0, "disagree": 0, "too_close_to_tell": 1}}, "HSE06-D3(BJ) against r²SCAN+rVV10": {"on_each_member's_sign": {"agree": 2, "disagree": 0}, "on_each_pair's_order": {"agree": 0, "disagree": 0, "too_close_to_tell": 1}, "mean_difference": -0.025, "mean_absolute_difference_as_percent_of_the_mean_size": 18.5, "mean_absolute_difference_in_changes_between_members_as_percent_of_their_mean_size": null}, "rev-vdW-DF2 against r²SCAN+rVV10": {"on_each_member's_sign": {"agree": 2, "disagree": 0}, "on_each_pair's_order": {"agree": 0, "disagree": 0, "too_close_to_tell": 1}, "mean_difference": 0.055, "mean_absolute_difference_as_percent_of_the_mean_size": 40.7, "mean_absolute_difference_in_changes_between_members_as_percent_of_their_mean_size": null}, "RPBE against r²SCAN+rVV10": {"on_each_member's_sign": {"agree": 0, "disagree": 2}, "on_each_pair's_order": {"agree": 0, "disagree": 0, "too_close_to_tell": 1}, "mean_difference": 0.19, "mean_absolute_difference_as_percent_of_the_mean_size": 140.7, "mean_absolute_difference_in_changes_between_members_as_percent_of_their_mean_size": null}}}, {"quantity": "the reaction energy, in eV", "methods_and_checks": ["Plane-wave PAW DFT on slabs in the DFT code, with no zero-point terms. A learned potential proposed the structures, r²SCAN+rVV10 converged them, and any other method is a single point on those. This sort of step hasn't been checked against measurements. Where 17 of our saddles' energies from the gas were set against experiments, mostly for small molecules on silicon and metals, r²SCAN+rVV10 was off by 0.38 eV on average (70% of their mean size), and too low in 16. On the same structures the error was 0.30 eV (55%) in rev-vdW-DF2, 0.28 eV (51%) in RPBE. RPBE has no dispersion term, so can put a state that dispersion binds, as it does a large adsorbed molecule, far too high. The methods' agreement is therefore also counted without it."], "members": [{"member": "(10-10)", "r²SCAN+rVV10": -0.29, "HSE06-D3(BJ)": -0.3, "rev-vdW-DF2": -0.28, "RPBE": -0.66}, {"member": "(11-20)", "r²SCAN+rVV10": -0.36, "HSE06-D3(BJ)": -0.35, "rev-vdW-DF2": -0.31, "RPBE": -0.64}], "agreement": {"margin": 0.03, "all methods but RPBE": {"on_each_member's_sign": {"agree": 2, "disagree": 0}, "on_each_pair's_order": {"agree": 0, "disagree": 0, "too_close_to_tell": 1}}, "all methods": {"on_each_member's_sign": {"agree": 2, "disagree": 0}, "on_each_pair's_order": {"agree": 0, "disagree": 0, "too_close_to_tell": 1}}, "HSE06-D3(BJ) against r²SCAN+rVV10": {"on_each_member's_sign": {"agree": 2, "disagree": 0}, "on_each_pair's_order": {"agree": 1, "disagree": 0}, "mean_difference": 0.0, "mean_absolute_difference_as_percent_of_the_mean_size": 3.1, "mean_absolute_difference_in_changes_between_members_as_percent_of_their_mean_size": 28.6}, "rev-vdW-DF2 against r²SCAN+rVV10": {"on_each_member's_sign": {"agree": 2, "disagree": 0}, "on_each_pair's_order": {"agree": 0, "disagree": 0, "too_close_to_tell": 1}, "mean_difference": 0.03, "mean_absolute_difference_as_percent_of_the_mean_size": 9.2, "mean_absolute_difference_in_changes_between_members_as_percent_of_their_mean_size": 57.1}, "RPBE against r²SCAN+rVV10": {"on_each_member's_sign": {"agree": 2, "disagree": 0}, "on_each_pair's_order": {"agree": 0, "disagree": 0, "too_close_to_tell": 1}, "mean_difference": -0.325, "mean_absolute_difference_as_percent_of_the_mean_size": 100.0, "mean_absolute_difference_in_changes_between_members_as_percent_of_their_mean_size": 128.6}}}]}